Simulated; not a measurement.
{"formula": "Cu3VS4", "space_group": "P-43m", "property": "piezoelectric response", "method": {"name": "r²SCAN, from the Berry phases and stresses of strained cells, the Born charges and the vibrations at Γ, at 0 K", "program": "dft", "known_error": "In our tests of r²SCAN on three crystals like wurtzite, d₃₃ was 2 to 20% from the measured one, and a soft crystal's coefficients, or those whose electrons' and atoms' parts largely cancel, can be much further off."}, "notes": ["The coefficients are the independent ones of one domain, in Voigt's notation, with x along a and y in the plane of a and b. e is for a held strain, and d for a free crystal.", "The remaining notes are on the crystal's structure and ground state.", "r²SCAN puts Cu's and Ag's filled d levels too high, so such a compound's gap is typically 0.6 to 1.1 eV too narrow, and can close."], "values": {"largest_longitudinal_e_C_per_m2": 0.11, "largest_longitudinal_d_pC_per_N": 2.6, "largest_shear_d_pC_per_N": 4.6, "size_of_hydrostatic_d_pC_per_N": 0.0, "largest_longitudinal_g_mV_m_per_N": 41.0, "largest_thickness_coupling_k2_percent": 0.3, "largest_shear_thickness_coupling_k2_percent": 0.7, "largest_clamped_film_e31f_C_per_m2": 0.13, "largest_harvesting_figure_GPa": 0.3, "e_C_per_m2": {"e14": -0.1}, "d_pC_per_N": {"d14": -4.6}, "elastic_constants_GPa": {"C11": 101, "C12": 19.9, "C44": 21.7}}, "structure": {"cell": {"a": 5.375}, "sites": [["Cu", "3c", 0, 0.5, 0.5], ["V", "1b", 0.5, 0.5, 0.5], ["S", "4e", 0.2632, 0.2632, 0.2632]], "relaxed_in": "r²SCAN", "starting_structure": "a measured one from the Crystallography Open Database"}, "ground_state": {"method": "r²SCAN", "program": "dft", "energy_above_hull_meV_per_atom": 0, "magnetic_order": "none"}, "notes_on_the_results": {"notes": ["The longitudinal e is largest in size along [111], at −0.11 C/m². Of that, +0.20 comes from the electrons with the atoms held, and −0.31 from the atoms' shifts, to which the vibration at 451 cm⁻¹ (51% V and 47% S, by kinetic energy) gives −0.19.", "A plate's most nearly longitudinal thickness vibration has a coupling k² of up to 0.3%, with the plate's normal along [111]. Along it, the static permittivity with the cell held is 7.2, and the stiffness against stretching is 76 GPa. A shear thickness vibration's k² is up to 0.7%, with the normal along [110]. Its motion is along (x, y, z) = (0.00, 0.00, 1.00), with an e of 0.10 C/m² in size and a stiffness at zero field of 21.7 GPa. The static permittivity along that normal is 7.2.", "In a film that its substrate holds in the plane, the transverse coefficient e₃₁,f, which is the charge on its faces for a stretch in the plane, is up to 0.13 C/m² in size, with the film's normal along (x, y, z) = (0.40, 0.40, 0.83). With that normal, e₃₁,f is +0.13 C/m² for a stretch along (x, y, z) = (0.71, −0.71, 0.00), against +0.03 for one across that. Of the +0.13, −0.23 comes from the electrons with the atoms held, and +0.36 from the atoms' shifts, to which the vibration at 451 cm⁻¹ (51% V and 47% S, by kinetic energy) gives +0.22. The harvesting figure e₃₁,f²/ε is up to 0.3 GPa, with the normal along (x, y, z) = (0.40, 0.40, 0.83), where the film's relative permittivity is 7.2.", "In size, the largest longitudinal d is 2.6 pC/N, along [111]. The largest voltage coefficient g of a plate with electrodes on its faces, which is d over the free crystal's permittivity, both along its normal, is 41.0 mV m/N, along [111]. The largest shear coefficient of any cut is 4.6 pC/N in size, with the field along [001], and the shear in the plane normal to the field. The crystal isn't polar, so an equal pressure on all sides gives no polarisation."]}, "run_times": {"this_property": ["r²SCAN DFPT Γ-point phonons, permittivity and Born charges with their ground state (8 atoms, 5×5×5 k-mesh, 5×5×5 k-mesh for the density and further k-points of its own for the field's response): 19 s on 16 vCPUs (AMD EPYC).", "r²SCAN single point with Berry-phase polarisation, 3 runs (8 atoms, 6×6×6 k-mesh): 20 to 41 s each on 4 vCPUs (AMD EPYC), summing to 1.7 min.", "Together these used 12 vCPU-minutes."]}}